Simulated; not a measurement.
{"material": "amorphous Zn₅₈In₂₄Ge₁₂Sn₆ oxide", "family": "amorphous oxide semiconductors", "design": {"base": "Zn", "second": "In", "second_percent": 24, "third": "Sn", "third_percent": 6, "fourth": "Ge", "fourth_percent": 12}, "nominal_atomic_percent": {"Ge": 5.22, "In": 10.43, "O": 56.52, "Sn": 2.61, "Zn": 25.22}, "method": "One cell of this glass, which learned potentials quenched from the melt and DFT then relaxed. One cell's values scatter about the glass's. Springs kept the hot anions from pairing. So fast a quench leaves more disorder than a real glass has, and the composition may really crystallise or unmix. VASP then calculated the cells in r²SCAN+rVV10 at one k-point, without spin. A cell counts as relaxed if no force is over 0.15 eV/Å. A learned potential proposes how the ions follow a strain or a field, and directions in which it slides are pinned. That can leave one cell's modulus a fifth too high. The moduli are Voigt's averages, an upper bound. Neighbours are counted within 1.32 times the cation's usual distance to its three nearest anions, and their means are over the cations. The mean bond length averages each kind of bond's median. The formation energy is from the elements' crystals and molecules, whose runs had their own cutoff and k-meshes, with no correction. The electrons' responses are plain r²SCAN's. ε∞ is from our DFT code, by perturbation theory on a 3×3×3 mesh, with the cells as VASP had relaxed them. The ions' part of κ is VASP's, with Born charges from a finite field at one k-point. The spectrum is VASP's, of independent electrons on a 3×3×3 mesh, with the empty bands raised by HSE06's shift. Tauc's line is fitted where α is 30,000 to 200,000 per cm, and no gap is given where it ends well below the cells' lowest transitions. The index is at 633 nm, from our DFT code's ε∞, with that spectrum's dispersion.", "check_against_measurements": {"summary": "Against measurements on dense films and bulk glasses of oxides and oxynitrides, this method's mean error, and its root-mean-square error in a change, were: density 1% low and 5% (45 cases); Young's modulus 18% low and 21% (29 cases); index 1% high and 3% (34 cases); dielectric constant κ 3% low and 37% (76 cases); Tauc gap 13% low and 23% (31 cases, and 1 with no value). Over amorphous materials of all sorts, they were 1% high and 2% for 50 bond lengths, and 1% high and 13% for 53 coordination numbers. No formation energy or thermal conductivity was compared. Those cases had ε∞ from VASP's finite field at one k-point, so the index and κ with our DFT code's ε∞ haven't been compared with measurements.", "properties": {"density": {"bar": "met", "least_change_taken_as_resolved": "12%"}, "Young's modulus": {"bar": "missed, with an error in a change of 21% (23% among films), against a bar of 11% and 64% for predicting no change", "least_change_taken_as_resolved": "26%"}, "refractive index": {"bar": "missed, with an error in a change of 4.1% among films, against a bar of 3.5% and 19% for predicting no change", "least_change_taken_as_resolved": "7%"}, "dielectric constant κ": {"bar": "missed, with an error in a change of 37% (45% among films), against a bar of 15% and 90% for predicting no change", "least_change_taken_as_resolved": "57%"}, "mean bond length": {"bar": "missed, with an error in a change of 2.7% among films, against a bar of 2% and 22% for predicting no change", "least_change_taken_as_resolved": "4%"}, "mean coordination number": {"bar": "missed, with an error in a change of 13% (15% among films), against a bar of 10% and 69% for predicting no change", "least_change_taken_as_resolved": "17%"}}}, "atoms_in_the_cell": {"Ge": 5, "In": 10, "O": 56, "Sn": 3, "Zn": 25}, "density_g_per_cm3": 5.866, "youngs_modulus_gpa": 95.543, "mean_coordination": 4.698, "mean_bond_length_angstrom": 2.012, "formation_energy_ev_per_atom": -1.641, "static_dielectric_constant": 14.745, "refractive_index": 2.098, "bulk_modulus_gpa": 92.436, "shear_modulus_gpa": 35.98, "electronic_dielectric_constant": 4.164, "hse06_gap_between_levels_at_gamma_ev": 2.334, "failures": [], "structure_from_the_learned_potential": {"cubic_cell_side_angstrom": 10.829, "positions_angstrom": {"Ge": [[8.213, 1.763, 1.302], [4.953, 3.936, 8.885], [3.31, 6.342, 5.063], [10.525, 6.954, 1.304], [6.601, 10.14, 5.947]], "In": [[1.048, 8.162, 7.134], [3.802, 6.865, 8.527], [7.191, 6.635, 0.117], [9.369, 5.575, 5.214], [6.546, 7.149, 6.188], [7.471, 2.518, 4.742], [8.757, 9.87, 8.413], [2.524, 5.223, 0.332], [10.024, 4.156, 10.201], [0.344, 8.414, 4.233]], "O": [[4.883, 10.564, 5.41], [5.128, 5.288, 7.745], [2.736, 1.627, 4.395], [7.43, 0.459, 4.896], [5.509, 2.595, 5.49], [4.77, 1.679, 2.302], [3.375, 1.138, 10.604], [8.63, 0.533, 9.888], [0.343, 5.687, 0.235], [2.796, 7.059, 6.593], [7.624, 6.082, 4.112], [8.507, 5.47, 9.619], [5.081, 6.006, 5.138], [3.243, 7.626, 3.903], [4.554, 4.015, 10.6], [8.81, 6.689, 1.593], [4.606, 4.417, 2.783], [9.457, 3.036, 8.456], [10.823, 6.978, 5.717], [6.426, 0.289, 7.612], [9.915, 4.386, 3.567], [0.676, 6.899, 2.739], [8.171, 6.105, 6.978], [6.856, 4.908, 1.315], [0.712, 0.158, 10.544], [0.91, 2.881, 9.818], [5.348, 7.026, 9.991], [2.965, 7.186, 0.723], [5.081, 8.299, 7.367], [6.406, 8.677, 4.687], [2.807, 4.662, 5.038], [1.112, 9.625, 2.734], [9.259, 8.954, 3.74], [1.615, 9.623, 5.714], [7.759, 8.282, 9.544], [9.494, 2.929, 0.975], [10.583, 8.528, 0.553], [4.897, 9.778, 10.378], [2.558, 5.213, 9.064], [2.394, 8.614, 8.831], [1.131, 2.588, 6.748], [10.353, 8.397, 8.491], [8.611, 3.626, 6.068], [10.136, 0.432, 7.496], [6.055, 7.613, 2.081], [8.856, 0.315, 1.991], [7.42, 2.713, 2.696], [6.52, 3.175, 8.603], [0.827, 1.36, 2.223], [6.719, 1.908, 0.343], [7.772, 9.034, 6.754], [9.853, 1.638, 4.655], [3.805, 9.829, 2.336], [3.232, 0.231, 7.499], [3.885, 2.951, 7.855], [2.185, 3.586, 1.567]], "Sn": [[10.031, 2.218, 6.618], [5.602, 3.315, 1.444], [1.732, 1.869, 0.521]], "Zn": [[4.564, 4.174, 6.057], [10.584, 10.355, 1.442], [5.972, 8.844, 9.047], [4.892, 8.849, 3.545], [7.143, 1.474, 9.19], [2.285, 0.199, 3.196], [3.326, 10.459, 9.326], [2.317, 8.164, 2.199], [7.772, 7.901, 3.209], [3.619, 9.397, 6.46], [4.659, 8.126, 0.68], [5.787, 5.903, 3.123], [2.004, 3.515, 8.214], [0.895, 8.994, 9.968], [4.64, 0.239, 1.014], [7.932, 4.344, 7.952], [1.981, 0.9, 6.137], [4.685, 1.294, 4.19], [8.433, 4.824, 2.447], [4.835, 1.339, 7.125], [9.064, 10.795, 3.974], [2.958, 3.49, 3.417], [8.956, 7.038, 8.526], [10.671, 2.723, 3.13], [10.392, 1.243, 9.348]]}}, "structure_relaxed_by_dft": {"cubic_cell_side_angstrom": 10.757, "positions_angstrom": {"Ge": [[8.173, 1.548, 0.965], [4.898, 3.931, 8.857], [3.274, 6.32, 4.998], [10.479, 6.856, 1.348], [6.605, 10.091, 5.94]], "In": [[1.018, 8.082, 7.118], [3.796, 6.844, 8.456], [7.156, 6.619, 0.17], [9.312, 5.5, 5.125], [6.56, 7.098, 6.066], [7.231, 2.571, 4.625], [8.707, 9.835, 8.464], [2.559, 5.187, 0.351], [9.979, 4.175, 10.063], [0.37, 8.355, 4.225]], "O": [[4.893, 10.562, 5.424], [5.107, 5.263, 7.693], [2.641, 1.618, 4.37], [7.57, 0.582, 5.119], [5.356, 2.585, 5.465], [4.57, 1.719, 2.31], [3.405, 1.185, 10.47], [8.58, 0.757, 10.006], [0.382, 5.633, 0.239], [2.773, 7.038, 6.538], [7.537, 6.145, 4.211], [8.435, 5.489, 9.598], [5.031, 5.971, 5.096], [3.253, 7.652, 3.883], [4.492, 4.001, 10.575], [8.777, 6.544, 1.661], [4.554, 4.438, 2.761], [9.405, 3.127, 8.317], [10.75, 6.896, 5.692], [6.329, 0.239, 7.671], [9.864, 4.283, 3.51], [0.731, 6.806, 2.769], [8.156, 6.049, 6.939], [6.794, 4.872, 1.32], [0.753, 0.117, 10.462], [0.9, 2.858, 9.763], [5.348, 6.98, 9.907], [2.948, 7.167, 0.669], [5.076, 8.244, 7.248], [6.431, 8.725, 4.626], [2.722, 4.647, 5.006], [1.137, 9.539, 2.707], [9.237, 8.923, 3.719], [1.55, 9.547, 5.683], [7.726, 8.326, 9.565], [9.238, 2.981, 0.856], [10.487, 8.432, 0.586], [4.88, 9.739, 10.256], [2.562, 5.18, 8.997], [2.388, 8.534, 8.783], [1.077, 2.557, 6.737], [10.284, 8.358, 8.486], [8.496, 3.546, 5.911], [9.966, 0.461, 7.558], [6.067, 7.589, 2.036], [8.795, 0.281, 1.98], [7.311, 2.621, 2.598], [6.488, 3.192, 8.64], [0.804, 1.323, 2.158], [6.466, 1.703, 0.353], [7.751, 8.977, 6.772], [10.16, 1.434, 4.7], [3.842, 9.791, 2.271], [3.136, 0.201, 7.418], [3.849, 2.924, 7.826], [2.141, 3.572, 1.578]], "Sn": [[9.904, 2.195, 6.548], [5.559, 3.273, 1.47], [1.776, 1.859, 0.518]], "Zn": [[4.454, 4.171, 6.06], [10.531, 10.265, 1.454], [5.947, 8.82, 8.921], [4.935, 8.789, 3.457], [6.898, 1.398, 9.141], [2.289, 0.196, 3.138], [3.265, 10.396, 9.251], [2.337, 8.115, 2.166], [7.796, 7.852, 3.146], [3.577, 9.313, 6.376], [4.638, 8.123, 0.636], [5.842, 5.834, 3.102], [1.967, 3.519, 8.125], [0.924, 8.872, 9.966], [4.7, 0.295, 0.951], [7.835, 4.348, 7.882], [1.841, 0.856, 6.06], [4.571, 1.256, 4.163], [8.494, 4.46, 2.18], [4.723, 1.304, 7.062], [9.034, 0.017, 3.957], [2.941, 3.464, 3.404], [8.879, 7.018, 8.476], [10.726, 2.64, 3.241], [10.413, 1.293, 9.295]]}}, "run_times": ["r²SCAN response to a field in our DFT code, 4 runs (99 to 103 atoms): 27 to 32 s each on one H100."]}